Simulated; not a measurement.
{"formula": "Rh4Ga3Ge", "space_group": "P4/mmm", "property": "electric field gradients and quadrupole couplings", "method": {"name": "r²SCAN", "program": "dft", "known_error": "In our tests on 74 crystals, 83 quadrupole couplings of various elements lay typically 10% from the measured ones, and within 25% four times in five, though small ones can be far off."}, "notes": ["The gradients are for atoms at rest. Vzz is the tensor's principal value of largest size. A coupling is the size of eQVzz/h, for the isotope's tabulated quadrupole moment Q (Stone, IAEA, INDC(NDS)-0833, 2021). A site's number counts its element's sites in the structure's order."], "caution": "Some of these results are doubtful; see the notes after them.", "values": {"sites": {"Rh": {"Vzz_1e21_V_per_m2": 2.36, "asymmetry": 0.78}, "Ga1": {"Vzz_1e21_V_per_m2": -2.17, "asymmetry": 0.0, "Vzz_axis": "along c", "isotope": "69Ga", "quadrupole_coupling_size_MHz": 8.98, "highest_NQR_line_MHz": 4.49}, "Ga2": {"Vzz_1e21_V_per_m2": -3.57, "asymmetry": 0.0, "Vzz_axis": "along c", "isotope": "69Ga", "quadrupole_coupling_size_MHz": 14.8, "highest_NQR_line_MHz": 7.38}, "Ga3": {"Vzz_1e21_V_per_m2": -1.27, "asymmetry": 0.0, "Vzz_axis": "along c", "isotope": "69Ga", "quadrupole_coupling_size_MHz": 5.25, "highest_NQR_line_MHz": 2.62}, "Ge": {"Vzz_1e21_V_per_m2": -2.92, "asymmetry": 0.0, "isotope": "73Ge", "quadrupole_coupling_size_MHz": 13.9, "highest_NQR_line_MHz": 2.31}}}, "structure": {"cell": {"a": 4.138, "c": 6.404}, "sites": [["Rh", "4i", 0, 0.5, 0.2528], ["Ga", "1a", 0, 0, 0], ["Ga", "1b", 0, 0, 0.5], ["Ga", "1c", 0.5, 0.5, 0], ["Ge", "1d", 0.5, 0.5, 0.5]], "relaxed_in": "r²SCAN", "starting_structure": "a calculated one from the Alexandria database"}, "ground_state": {"method": "r²SCAN", "program": "dft", "energy_above_hull_meV_per_atom": 77, "magnetic_order": "none"}, "notes_on_the_results": {"notes": ["By Löwdin's projections, Ga1's p orbital along the axis of Vzz holds 0.75 electrons, and the two across it 0.70 each on average; Ga2's p orbital along the axis of Vzz holds 0.77 electrons, and the two across it 0.69 each on average; Ga3's p orbital along the axis of Vzz holds 0.73 electrons, and the two across it 0.71 each on average. These counts move charge from anions to cations, so they compare only between sites with like neighbours, and to about 0.03 electron. In our tests an imbalance of under 0.2 electron followed the gradient poorly.", "At Rh and Ge, a coarser mesh of k-points may change the gradient by up to a quarter, or by 0.04 × 10²¹ V/m² where it is small."]}, "run_times": {"this_property": ["r²SCAN single point with electric field gradients (8 atoms, 3,528 k-points): 15 s on 16 vCPUs (AMD EPYC).", "r²SCAN single point with electric field gradients (8 atoms, 1,690 k-points): 25 s on 4 vCPUs (AMD EPYC).", "r²SCAN single point (8 atoms, 810 k-points): 25 s on 4 vCPUs (Intel Xeon).", "Together these used 7.3 vCPU-minutes."]}}